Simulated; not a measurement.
{"formula": "YNb0.25Ta0.75O4", "space_group": "C2/c", "property": "random alloy", "of": {"alloy": "YNb1-xTaxO4", "x": 0.75}, "method": {"name": "r²SCAN on a special quasirandom cell of 120 atoms, at 0 K and without the entropy of mixing; the gap is HSE06's without spin–orbit coupling, self-consistent on one k-point, plus what a dense mesh adds in the end members, and with degenerate band edges averaged", "program": "The DFT code, and icet 4.0 for the arrangement", "known_error": "In our tests on 35 oxides of early transition metals to which it gave over 4 eV, HSE06's gap was always wider than the measured one, mostly an edge of absorption, by 1.0 eV on average; in 15 alloys, mostly of tetrahedral semiconductors, its bowing was 0.2 eV off on average."}, "notes": ["A point with no name holds a band edge of an end member, and in the alloy may lie on a valley's slope.", "In our tests two codes' mixing energies differed by up to 1.3 meV per atom, which here would be 0.04 eV in the interaction parameter.", "The distances are means over each shared site's 4 nearest atoms.", "Our list of phases has no other structure of this formula, so none was compared.", "Coordinates of k are in the reciprocal axes of the conventional cell."], "structure": {"cell": {"a": 7.008, "b": 10.971, "c": 5.066, "beta": 130.88}, "sites": [["Y", "4e", 0, 0.1307, 0.25], [{"Nb": 0.25, "Ta": 0.75}, "4e", 0, 0.6031, 0.25], ["O", "8f", 0.158, 0.2902, 0.6608], ["O", "8f", 0.2436, 0.4684, 0.2097]], "relaxed_in": "r²SCAN", "starting_structure": "one between the relaxed YNbO4 and YTaO4, both begun in the structure of YNbO4, which is a measured one from the Crystallography Open Database"}, "values": {"band_gap_eV": 5.39, "band_gap_with_spin_orbit_eV": 5.38, "gap_type": "indirect", "valence_top_at": "Γ", "conduction_bottom_at": "near k = (0.11, 0.01, 0.38)", "least_direct_gap_eV": 5.73, "gaps_to_the_conduction_edge_at_other_points_eV": {"near k = (0.01, 0.11, 0.35)": 5.49, "near k = (0, 0.85, 0)": 5.52, "near k = (0.77, 0, −0.37)": 5.53, "near k = (0.21, 1, −0.29)": 5.7}, "bowing_at_this_x_eV": 1.36, "end_members_gaps_in_this_structure_eV": {"YNbO4": 5.24, "YTaO4": 5.77}, "mixing_energy_meV_per_atom": 0.2, "interaction_parameter_eV_per_shared_site": 0.007, "formation_energy_eV_per_atom": -3.535, "density_g_per_cm3": 7.03, "volume_Å3_per_atom": 12.27, "volume_above_vegards_law_percent": 0.0, "mean_nearest_neighbour_distances_Å": {"Nb–O": 1.89, "Ta–O": 1.9}}, "ground_state": {"method": "r²SCAN", "program": "dft", "energy_above_hull_meV_per_atom": 3}, "notes_on_the_results": {"notes": ["The structure is the supercell's average, in YNbO4's symmetry, and the atoms lie up to 0.05 Å from its sites. A learned potential took the relaxation's first steps, and DFT finished it.", "The formation energy is relative to hcp Y (ferromagnetic in r²SCAN, unlike the real metal; the moments lower it by about 40 meV per atom), bcc Nb, bcc Ta and O₂ molecules."]}, "run_times": {"this_property": ["The learned potential PET-MAD, first guess at the structure, which DFT may not use, 2 runs (12 atoms): 12 to 15 s each on 4 vCPUs (AMD EPYC).", "r²SCAN single point, 6 runs (12 atoms): from 10 s to 17 s (both of those: 75 k-points, spin-polarised) on 4 vCPUs, summing to 79 s.", "r²SCAN relaxation, 2 runs (12 atoms, 75 k-points): 10 s (6 steps) and 12 s (5 steps) on 4 vCPUs (AMD EPYC).", "r²SCAN relaxation (120 atoms, 2×2×2 k-mesh, 5 steps): 89 s on 16 vCPUs (AMD EPYC).", "r²SCAN single point with band energies, 7 runs (12 atoms): from 4 s to 10 s (both of those: 75 k-points, bands at 27 k-points) on 4 vCPUs (AMD EPYC), summing to 52 s.", "r²SCAN single point with band energies, 2 runs: 6 s (12 atoms, 75 k-points, bands at 110 k-points) and 52 s (120 atoms, 1 k-point, bands at 10 k-points) on 16 vCPUs (AMD EPYC).", "The learned potential PET-MAD, relaxations of the shaken end members, with the choice of their supercell (120 atoms): 63 s on 4 vCPUs (AMD EPYC).", "HSE06 single point with band energies, 4 runs (12 atoms, bands at 6 k-points): from 14 s (45 k-points) to 19 s (10 k-points) on 16 vCPUs (AMD EPYC), summing to 66 s.", "icet and the learned potential PET-MAD, search for a special quasirandom structure, and its relaxation to start DFT from (120 atoms): 40 s on 4 vCPUs (AMD EPYC).", "r²SCAN+SOC single point with band energies, 2 runs (12 atoms, 10 k-points, bands at 6 k-points): 12 to 13 s each on 4 vCPUs (AMD EPYC).", "HSE06 single point with unfolded bands (120 atoms, 1 k-point, bands at 6 k-points): 42 min on 16 vCPUs (AMD EPYC).", "Together these used 12 vCPU-hours.", "Its runs, timed or not, include those on its pure end members."]}}